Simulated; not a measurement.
{"property": "adsorption energy", "adsorbate": "Ti(OiPr)4", "adsorbate_name": "tetraisopropoxotitanium", "adsorbate_formula": "C12H28O4Ti", "surface": "bare bixbyite In₂O₃(111)", "series": ["Adsorption of compounds of Ti on bare bixbyite In₂O₃(111), changing the ligands", "Adsorption of Ti(OiPr)4 on bare oxides, changing the oxide", "Adsorption of Ti(OiPr)4 on bixbyite In₂O₃(111), changing how the surface is ended"], "definition": "The energy of the slab with one adsorbate, less those of the relaxed clean slab and the free adsorbate, so that a negative one means binding. It has no zero-point, thermal or spin–orbit term.", "method": "Plane-wave PAW DFT, with a dipole correction and Gaussian smearing of 0.01 eV, extrapolated to none. r²SCAN+rVV10 relaxed the slabs at a cutoff of 570 eV with the Γ point. rev-vdW-DF2, RPBE-D3, HSE06-D3 and ωB97M-V are self-consistent single points on those structures, at 510 eV (570 for ωB97M-V). D3 is the dftd3 library's, with zero damping for RPBE and Becke–Johnson damping for HSE06. The free adsorbate is in a box, at Γ, relaxed from a conformer that the learned potential OrbMol chose. The DFT code's cutoffs are the middle of a smooth edge, and its single points have its search for lower electronic states. The slab's runs have no spin, and that with the adsorbate was tested for a magnetic state.", "slab": "The slab was cut from the bulk crystal, with 3 trilayers, of which the lowest is held. Its back is bare and relaxed. Its cell has 72 O and 48 In, and one adsorbate on one side, which is 0.56 per nm².", "search": "The learned potential PET-MAD with D3 and another learned potential proposed poses from 240 starts and 48 further moves. DFT took a few steps in 10 trials, and went on to relax 4. The search was for the whole molecule, and didn't look for its reactions, whose products may lie much lower. Starts were put in contact, so a barrier may lie between the gas and a structure here.", "known_errors": "Against 25 measured energies of small molecules on bare MgO, TiO₂ and ZnO, r²SCAN+rVV10 passed our check. It missed them by 0.12 eV on average (20% of their mean), always binding too strongly, and changes between like cases by 0.08 eV (23%). The other methods' errors in the energies were 9% in rev-vdW-DF2, 17% in RPBE-D3, 24% in HSE06-D3 and 19% in ωB97M-V. None of those adsorbates had Ti, so this case counts as unchecked. In 76 adsorptions of molecules on silicon and, less often, its oxide and nitride, mostly weak ones, the mean differences from our values corrected to CCSD(T) were 8% (0.05 eV) for r²SCAN+rVV10, 10% for rev-vdW-DF2, 12% for ωB97M-V, 15% for RPBE-D3 and 17% for HSE06-D3. In 70 random cases, two searches that were at least as thorough as this one differed by over 0.05 eV in five (by up to 1.2 eV, or about 50%), and in a sixth only one of them found a minimum with the molecule whole. So a lower structure is missed in a few per cent or more. In 25 cases, 1.3 to 2 times the area moved the energy by 0.02 eV on average (1%), and 0.19 at most. In 27 cases on nine crystalline faces, a slab half as thick again moved it by 0.01 eV on average (1%) and 0.08 at most, but on rutile TiO₂(110) the thickness moved it by up to 0.3 eV (12%).", "adsorption_energy_eV": {"r²SCAN+rVV10": -3.18, "rev-vdW-DF2": -2.41, "RPBE-D3": -2.12, "HSE06-D3": -3.18, "ωB97M-V": -3.26}, "agreement": "The 5 functionals agree on the sign. They span 1.14 eV, or 36% of r²SCAN+rVV10's value.", "log10_of_the_desorption_rate_per_s": {"about": "Only an estimate, which takes the binding energy for the barrier. Its prefactor of 1e16 per second is assumed, and could be off by two or three powers of ten. Each 0.1 eV of error in the energy is about another, and r²SCAN+rVV10 mostly binds too strongly, so the true rate is probably higher, and may lie outside the range. A reaction may come first.", "150 °C": {"r²SCAN+rVV10": -22, "range_over_the_functionals": [-23, -9]}, "300 °C": {"r²SCAN+rVV10": -12, "range_over_the_functionals": [-13, -3]}}, "in_r²SCAN+rVV10": {"geometry": {"about": "A bond here is a distance within 0.4 Å of the sum of two covalent radii, or 0.3 Å with H.", "binding": "Its Ti is bonded to 1 O of the surface; 3 of its O are each bonded to 1 In of the surface.", "bonds_to_the_surface": {"adsorbate Ti (which had bonds to 4 O) to surface O (which had bonds to 3 In)": {"ang": [2.02], "bond_index_ICOBI": [0.5]}, "adsorbate O (which had bonds to 1 C and 1 Ti) to surface In (which had bonds to 5 O)": {"ang": [2.24, 2.28, 2.33], "bond_index_ICOBI": [0.33, 0.28, 0.25]}}, "height_of_its_lowest_O_over_the_outermost_O_ang": 1.19, "its_most_changed_bonds_free_and_adsorbed_ang": {"Ti–O": [[1.796, 1.95], [1.814, 1.914], [1.801, 1.843], [1.806, 1.796]], "C–O": [[1.412, 1.44], [1.41, 1.429], [1.413, 1.43], [1.413, 1.411]]}, "largest_move_in_the_slab_but_for_H_ang": {"In": 0.17}, "shortest_distance_to_its_periodic_images_ang": 5.79}, "parts_of_the_energy_eV": {"straining_the_slab": 0.31, "straining_the_adsorbate": 0.99, "between_its_periodic_images_without_the_slab": 0.0, "joining_the_two_in_those_shapes": -4.48}, "rVV10's_term_within_the_whole_eV": -1.03, "bader_charges_e": {"net_on_the_adsorbate's_atoms": 0.01, "at_its_closest_bonds_before_and_after": {"adsorbate Ti (which had bonds to 4 O)": [2.27, 2.31], "surface O (which had bonds to 3 In)": [-1.26, -1.29], "adsorbate O (which had bonds to 1 C and 1 Ti)": [-1.18, -1.2], "surface In (which had bonds to 5 O)": [1.9, 1.97]}}, "dipole_of_the_free_adsorbate_debye": 1.78, "shift_of_the_vacuum_level_on_adsorption_eV": -1.07, "other_relaxed_structures": [{"binding": "Its Ti is bonded to 1 O of the surface; 2 of its O are each bonded to 1 In of the surface.", "closest_bonds": ["adsorbate Ti (which had bonds to 4 O) to surface O (which had bonds to 3 In), 2.07 Å", "adsorbate O (which had bonds to 1 C and 1 Ti) to surface In (which had bonds to 5 O), 2.21 Å"], "energy_from_the_same_zero_eV": -3.16}], "structure": {"about": "In Å, from the slab's nearest atom, with z along the outward normal.", "cell_ang": [[14.324, 0.0, 0.0], [-7.162, 12.405, 0.0], [0.0, 0.0, 32.0]], "adsorbate": ["Ti 0.04 0.14 2.02", "C 3.51 2.32 2.42", "C 2.00 2.44 2.44", "C 1.51 3.81 2.03", "O 1.41 1.46 1.58", "H 3.82 1.29 2.61", "H 3.89 2.61 1.43", "H 3.95 2.98 3.17", "H 1.64 2.23 3.46", "H 1.82 4.03 1.00", "H 0.42 3.88 2.09", "H 1.93 4.60 2.67", "C -3.14 0.52 3.60", "C -2.60 1.62 2.70", "C -2.10 2.83 3.45", "O -1.54 1.08 1.88", "H -3.47 -0.33 3.00", "H -2.37 0.18 4.29", "H -3.99 0.89 4.17", "H -3.38 1.93 2.00", "H -1.80 3.61 2.74", "H -2.89 3.24 4.08", "H -1.25 2.57 4.08", "C 0.32 1.00 6.01", "C 0.90 -0.05 5.08", "C 2.42 -0.04 5.07", "O 0.39 0.14 3.77", "H 0.67 0.83 7.03", "H 0.64 2.00 5.71", "H -0.77 0.97 6.01", "H 0.55 -1.04 5.41", "H 2.79 0.97 4.87", "H 2.81 -0.71 4.31", "H 2.80 -0.35 6.04", "C -1.30 -2.87 3.64", "C -0.17 -2.94 2.63", "C 1.19 -3.21 3.25", "O -0.15 -1.76 1.83", "H -1.36 -3.79 4.22", "H -2.26 -2.72 3.13", "H -1.14 -2.04 4.33", "H -0.40 -3.76 1.94", "H 1.20 -4.20 3.71", "H 1.96 -3.17 2.47", "H 1.42 -2.47 4.02"], "nearest_atoms_of_the_slab": ["O 0.00 0.00 0.00", "In 1.77 1.22 -0.62", "In -0.06 -2.16 -0.40", "In -1.71 1.42 -0.42", "O 3.45 2.64 -1.01", "O 1.94 -2.73 -0.03", "O -3.53 0.32 -0.11", "In 3.55 4.71 -0.96", "O -2.14 3.42 0.04", "O 1.47 5.12 -1.48", "In -0.40 4.53 -0.59", "O -2.10 -2.85 -0.13", "O 3.42 0.00 -0.16", "In 5.00 1.05 -0.97", "O -0.16 6.38 0.39", "O -5.21 3.27 -0.11", "O 0.14 2.53 -1.19", "O 0.02 -4.29 -1.18", "O 3.41 6.61 -0.10", "In -1.98 -4.89 -0.73", "In -5.33 1.28 -0.75", "In 2.07 -4.77 -0.61", "In 1.47 7.27 -0.71", "O 3.54 -5.90 0.39", "In -3.87 -1.76 -0.50", "In -3.67 4.67 -0.73", "O 6.86 1.99 -0.99", "In 3.80 -2.00 -0.75"]}}, "orbital_levels_from_the_vacuum_eV": {"about": "A thin slab's edges differ from a thick crystal's, and may be those of either face. An empty level within 1.2 eV of the vacuum is left out.", "r²SCAN+rVV10": {"clean_slab_over_the_whole_zone": {"highest_filled": -6.5, "lowest_empty": -5.09}, "free_adsorbate": {"highest_filled": -6.15, "lowest_empty": -1.46}, "with_the_adsorbate_on_the_mesh": {"highest_filled": -5.45, "lowest_empty": -3.95, "shares_of_those_on_the_adsorbate": [0.0, 0.03]}}, "HSE06": {"clean_slab_over_the_whole_zone": {"highest_filled": -7.18, "lowest_empty": -4.79}, "free_adsorbate": {"highest_filled": -6.95}, "with_the_adsorbate_on_the_mesh": {"highest_filled": -6.18, "lowest_empty": -3.7, "shares_of_those_on_the_adsorbate": [0.0, 0.03]}}}, "runs_below": "They are those on the slab with its adsorbate, and any that ran out of memory. The references' had like inputs, and are left out with their warnings. The first steps were stopped after six on purpose, which the DFT code can call a failure.", "run_times": ["relaxations with a learned potential, and not DFT (165 atoms): 58 s on one shared H100.", "search for poses with the learned potential PET-MAD-S 1.6.0 and D3 (165 atoms): 3,579 s on 16 vCPUs (AMD EPYC).", "r²SCAN+rVV10 first steps from several poses in the DFT code, 3 runs (165 atoms): 312 to 815 s each on 8 vCPUs (AMD EPYC).", "r²SCAN+rVV10 relaxation, 4 runs (165 atoms): 78 to 803 s each on 8 vCPUs (AMD EPYC, Intel Xeon).", "r²SCAN+rVV10 single point, 2 runs (165 atoms): 225 to 285 s each on 16 vCPUs (AMD EPYC).", "rev-vdW-DF2 and RPBE single points (165 atoms): 95 s on 8 vCPUs (Intel Xeon).", "HSE06 single point (165 atoms): 900 s on 8 vCPUs (AMD EPYC).", "run in the DFT code that needed more memory: 315 s on 8 vCPUs (AMD EPYC).", "ωB97M-V single point (165 atoms): 2,348 s on 16 vCPUs (Intel Xeon)."]}